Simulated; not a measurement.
{"formula": "VCo2Ni", "space_group": "R-3m", "property": "surface energy and work function", "of": {"face": "(1 0 -1 1)", "terminations": ["2 Co, with VCo at 0.24 Å beneath it as cut", "2 Ni, with 2 Co at 0.92 Å beneath it as cut"]}, "method": {"name": "r²SCAN on a slab", "program": "dft", "known_error": "In our r²SCAN tests on four faces of Fe and Ni, work functions were 0.25 to 1.0 eV too low, and Fe's mean surface energy matched measurement; other magnets' are untested."}, "notes": ["The slab was started in the crystal's magnetic order, and no other was tried at the face.", "The surface stress is rough: in our test on one face of a metal, it went from 0.8 to 1.9 N/m with the mesh and the thickness.", "The moments are sizes, for each element's outermost atoms, however deep those lie. Each is within a sphere whose radius is about 0.4 of its atom's shortest bond, so a change in that bond at the face changes the value by that alone.", "The cut breaks 19.3 Co–Co (2.43 to 2.47 Å), 12.9 Co–Ni (2.47 Å), 12.9 V–Co (2.49 Å), 12.9 V–Ni (2.49 to 2.58 Å) and 6.4 Ni–Ni (2.49 Å) bonds per nm², for the two new faces together.", "The slab's two sides differ, so its energy and stress are their means, and any pair of numbers is in the order of the terminations.", "The slab is bare and stoichiometric. A learned potential (PET-OMat) chose its cut and starting positions, from which r²SCAN relaxed it, with its middle held. A reconstruction may have been missed, and no other thickness was tried.", "The remaining notes are on the crystal's structure and ground state.", "r²SCAN puts the magnetic metals Cr, Fe and Co too low in energy beside many of their compounds, so one that has been made can seem unstable, most of all where that element is among its competing phases.", "r²SCAN can give a metal moments that are too large, or that the real one lacks, and can choose the wrong order."], "structure": {"cell": {"a": 4.981, "c": 18.209}, "sites": [["V", "3a", 0, 0, 0], ["V", "6c", 0, 0, 0.2159], ["Co", "18h", 0.1628, 0.8372, 0.5559], ["Ni", "9e", 0.5, 0, 0]], "relaxed_in": "r²SCAN", "starting_structure": "a calculated one from the Materials Project", "slab": {"atoms": 36, "thickness_A": 12.6, "surface_cell": {"a": 4.98, "b": 6.72, "gamma": 111.8}}}, "values": {"mean_surface_energy_J_per_m2": 2.77, "work_function_eV": [4.68, 4.76], "mean_tensile_surface_stress_averaged_over_directions_N_per_m": 1.6, "outer_atoms_move_out_from_slab_middle_A": [{"Co": -0.04}, {"Ni": -0.1}], "moment_within_spheres_of_topmost_atoms_μB": [{"Co": 1.72, "V": 1.7}, {"Co": 1.64, "V": 1.34}], "their_moment_within_spheres_in_the_crystal_μB": [{"Co": 1.13, "V": 0.94}, {"Co": 1.13, "V": 0.94}]}, "ground_state": {"method": "r²SCAN", "program": "dft", "energy_above_hull_meV_per_atom": 14, "magnetic_order": "ferrimagnetic"}, "notes_on_the_results": {"notes": ["Another cut of this face gives 2.76 J/m²."]}, "run_times": {"this_property": ["The learned potential PET-OMat, first guess at the structure, which DFT may not use (12 atoms): 12 s on 4 vCPUs (AMD EPYC).", "The learned potential PET-OMat, screening and relaxations of candidate slabs, 3 runs (at most 96 atoms): from 65 s (1 face) to 2.0 min (12 faces) on 16 vCPUs (AMD EPYC), summing to 4.3 min.", "r²SCAN relaxation in a fixed cell (24 atoms, 64 k-points, spin-polarised, cell with vacuum, 5 steps): 2.6 min on 4 vCPUs (Intel Xeon Platinum 8488C).", "r²SCAN relaxation in a fixed cell, 2 runs (36 atoms, spin-polarised, cell with vacuum): 2.4 min (48 k-points, 5 steps) and 3.6 min (64 k-points, 6 steps) on 16 vCPUs (AMD EPYC).", "r²SCAN single point, 4 runs (spin-polarised): from 57 s (24 atoms, 121 k-points, cell with vacuum) to 3.9 min (36 atoms, 99 k-points, cell with vacuum) on 16 vCPUs, summing to 8.9 min.", "r²SCAN single point (12 atoms, 11×11×11 k-mesh, spin-polarised): 61 s on 4 vCPUs (Intel Xeon Platinum 8488C).", "r²SCAN single point (36 atoms, 121 k-points, spin-polarised, cell with vacuum): 8 s on one H100 GPU.", "r²SCAN relaxation in a fixed cell (72 atoms, 24 k-points, spin-polarised, cell with vacuum, 6 steps): 3.5 min on 16 vCPUs (AMD EPYC).", "r²SCAN single point, 2 runs (spin-polarised): 3.7 min (72 atoms, 55 k-points, cell with vacuum) and 4.2 min (24 atoms, 880 k-points) on 16 vCPUs (AMD EPYC).", "Together these used 8.4 vCPU-hours and 8 s of an H100.", "These runs were for 4 cuts of its faces together."]}}